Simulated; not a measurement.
{"formula": "CdIn2NpCl8", "space_group": "P2/m", "property": "effective masses", "method": {"name": "r²SCAN+rVV10 without spin–orbit coupling or phonons, as the bare bands' conductivity masses, averaged over each edge's carriers at 300 K", "program": "Our DFT code and BoltzTraP2 26.3.1", "known_error": "We have no test on magnets or on bands as narrow as its electrons', whose masses depend strongly on the functional, and whose real carriers often hop as small polarons."}, "notes": ["A carrier's mass is the harmonic mean over directions.", "The distance to the next band is the least at one k-point, among the states within 0.1 eV of the edge.", "The moments are held in their order, which a real crystal may have lost at 300 K. Another order, even of nearly the same energy, can halve or double a heavy mass.", "Values are capped at 50 mₑ. A heavier mass is only rough, and the interpolation's noise can make it far too light.", "In reality an actinide's 5f bands are much changed by spin–orbit coupling and by correlation, which are left out, so the figures for any edge that is made of them are only a rough guide.", "The remaining notes are on the crystal's structure and ground state.", "A partly filled 5f shell has several states in r²SCAN, and a calculation can end in one that is up to 0.1 eV per atom above the lowest, with another gap and another ranking of the magnetic orders.", "The ground state's moments on neptunium are the spins alone, without the orbital moments that spin–orbit coupling brings. The real moments on neptunium, and their order, may be quite different, or they may vanish.", "r²SCAN puts the filled 5f levels of neptunium too high and the empty ones too low, so the real gap may be much wider than r²SCAN's, as it was by 1.5 to 2 eV in our tests of three dioxides.", "r²SCAN+rVV10 can choose the wrong magnetic order, or give one to a crystal that really has none."], "caution": "Some of these results are doubtful; see the notes after them.", "structure": {"cell": {"a": 6.209, "b": 8.097, "c": 7.237, "beta": 90.59}, "sites": [["Cd", "1a", 0, 0, 0], ["In", "2l", 0.5, 0.2329, 0.5], ["Np", "1b", 0, 0.5, 0], ["Cl", "2m", 0.1997, 0, 0.2945], ["Cl", "2n", 0.2104, 0.5, 0.3112], ["Cl", "4o", 0.2495, 0.263, 0.8738]], "relaxed_in": "r²SCAN+rVV10", "starting_structure": "a calculated one from the Alexandria database"}, "values": {"electron_mass_mₑ": 40, "electron_masses_by_direction_mₑ": {"at 3° from the normal to the ab plane": 15, "along b": "over 50", "at 3° from a": "over 50"}, "electron_density_of_states_mass_mₑ": 15, "effective_density_of_conduction_states_at_300_K_per_cm3": 1.5e+21, "distance_to_the_next_conduction_band_of_its_spin_eV": 0.0, "hole_mass_mₑ": 2.2, "hole_masses_by_direction_mₑ": {"at 2° from the normal to the ab plane": 1.0, "along b": 3.5, "at 2° from a": 8.7}, "hole_density_of_states_mass_mₑ": 2.8, "effective_density_of_valence_states_at_300_K_per_cm3": 1.1e+20, "distance_to_the_next_valence_band_of_its_spin_eV": 0.01}, "ground_state": {"method": "r²SCAN+rVV10", "program": "our DFT code", "energy_above_hull_meV_per_atom": 145, "magnetic_order": "antiferromagnetic", "kind_of_order_is_decided_in_this_method": false}, "repeats": [{"of": "a calculation of effective masses", "report": ["Carrier masses, on the structure that our DFT code relaxed, by BoltzTraP2 on VASP's bands in r²SCAN+rVV10 without spin–orbit coupling, whose gap is 0.96 eV. They are averaged over the carriers in all of a band edge's valleys at 300 K, with one relaxation time.", "Electrons: 16.5 mₑ at 3° from the normal to the ab plane, 210 along b and 290 at 3° from a, with a harmonic mean of 43.5. Their density-of-states mass, with all bands and valleys, is 13.6 mₑ. At the edge's own wavevector, the next band of its spin lies 0.10 eV higher. Among the states within 0.1 eV of the edge, that vertical distance falls to zero.", "Holes: 1.03 mₑ at 2° from the normal to the ab plane, 3.57 along b and 9.94 at 2° from a, with a harmonic mean of 2.22. Their density-of-states mass, with all bands and valleys, is 2.86 mₑ. At the edge's own wavevector, the next band of its spin lies 0.27 eV lower. Among the states within 0.1 eV of the edge, that vertical distance falls to about 0.01 eV.", "A mass over 50 mₑ is only rough, and the interpolation's noise can make it far too light.", "The magnetic cell is twice as large as the crystal's primitive cell. That folds the bands, so the next band can be the same one, brought from another wavevector.", "Each run chooses its own uniform k-mesh, which here has 80 points, so part of any difference from another run may be the mesh's.", "In reality an actinide's 5f bands are much changed by spin–orbit coupling and by correlation, which are left out, so the figures for any edge that is made of them are only a rough guide."], "run_times": {"this_calculation": ["BoltzTraP2, band interpolation and Boltzmann transport (24 atoms, 16 bands, 440 irreducible k-points): 5 s on 4 vCPUs (AMD EPYC)."]}}], "notes_on_the_results": {"notes": ["Electrons: 15.0 mₑ at 3° from the normal to the ab plane, 200 along b and 250 at 3° from a, with a harmonic mean of 39.6. Their density-of-states mass, with all bands and valleys, is 15.0 mₑ. At the edge's own wavevector, the next band of its spin lies 0.09 eV higher. Among the states within 0.1 eV of the edge, that vertical distance falls to zero.", "The gap of these bands, 0.92 eV, is well under HSE06's, 1.76, so their edges may be other states than the real ones, or have other shapes.", "The magnetic cell is twice as large as the crystal's primitive cell. That folds the bands, so the next band can be the same one, brought from another wavevector.", "The remaining notes are on the crystal's structure and ground state.", "The magnetic order is undecided, since the lowest states are too close to rank with confidence.", "The gap depends on the order: in r²SCAN+rVV10 and on the same k-points, another state, with a net moment of 3.0 μB per formula unit, has a gap that is 0.08 eV narrower."]}, "run_times": {"this_property": ["Our DFT code, r²SCAN+rVV10 single point with band energies, 7 runs (24 atoms, 54 k-points, spin-polarised): from 2.0 min (bands at 27 k-points) to 8.0 min (bands at 197 k-points) on 16 vCPUs (Intel Xeon), summing to 35 min.", "BoltzTraP2, band interpolation and Boltzmann transport (24 atoms, 16 bands, 442 irreducible k-points): 7 s on 4 vCPUs (AMD EPYC).", "Together these used 9.3 vCPU-hours."]}}